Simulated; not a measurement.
{"formula": "SrCaIr2", "space_group": "Amm2", "property": "relaxed structure and formation energy", "method": {"name": "r²SCAN", "program": "our DFT code", "known_error": "On alloys and other crystals with few anions or none in our tests, it missed measured formation enthalpies by 0.05 eV per atom and volumes by 1.5% on average. Its competing phases and elements may have used any of our builds. Put on one zero, their energies agreed within 0.13 meV per atom in nine of ten, but about one magnetic run in fifty ended in another state."}, "notes": ["A learned potential took the relaxation's first steps, and DFT finished it. No distortion of lower symmetry was looked for, except any that an order of spins or orbitals brings, so the crystal may be unstable against one.", "The values with spin–orbit coupling rest on a further run, with no atom moved. All the others leave it out. In our tests on six compounds, our DFT code and VASP differed by 0.01 eV per atom on average in the coupling's effect on the formation energy.", "The hull is built from a list of measured and predicted phases of these elements, in the same method. Most of those were relaxed by a learned potential and then loosely by DFT, which in a few left the potential's cell as it was.", "In our tests the cohesive energies of 22 transition metals missed by 0.4 eV per atom on average, and a compound carries its elements' errors in proportion.", "The states at the Fermi level are averaged over about 0.1 eV.", "A label such as Ir1 counts that element's sites, in the structure's order.", "The formation energy is relative to fcc Sr (ferromagnetic in r²SCAN, unlike the real metal; the moments lower that metal by about 8 meV per Sr atom), fcc Ca and fcc Ir.", "Our list of phases has no other structure of this formula, so none was compared."], "values": {"formation_energy_eV_per_atom": -0.353, "energy_above_hull_meV_per_atom": 72, "cohesive_energy_eV_per_atom": 4.88, "band_gap_eV": 0.0, "states_at_fermi_level_per_eV_per_atom": 0.44, "unenhanced_sommerfeld_coefficient_mJ_per_K2_per_mol_of_atoms": 1.05, "density_g_per_cm3": 8.07, "volume_Å3_per_atom": 26.34, "magnetic_order": "none", "formation_energy_with_spin_orbit_eV_per_atom": -0.336, "band_gap_with_spin_orbit_eV": 0.0, "states_at_fermi_level_with_spin_orbit_per_eV_per_atom": 0.46, "dimensions_of_bonding": 3, "is_polar": true, "nearest_neighbours_Å": {"Ir–Ir": 2.39, "Ca–Ir": 2.94, "Sr–Ir": 3.02}, "neighbours": {"Sr": "7 Ir (2 at 3.02, 1 at 3.10 and 4 at 3.43 Å) and 6 Ca (2 at 3.69 and 4 at 3.86 Å)", "Ca": "7 Ir (2 at 2.94, 1 at 3.24 and 4 at 3.39 Å) and 6 Sr (2 at 3.69 and 4 at 3.86 Å)", "Ir1": "2 Ir at 2.39 Å (141° apart), 3 Sr (2 at 3.02 and 1 at 3.10 Å) and 4 Ca at 3.39 Å", "Ir2": "2 Ir at 2.39 Å (141° apart), 3 Ca (2 at 2.94 and 1 at 3.24 Å) and 4 Sr at 3.43 Å"}, "lowest_mixture_of_other_formulas": [{"formula": "CaIr2", "space_group": "P6_3/mmc", "share_of_atoms": 0.672, "formation_energy_eV_per_atom": -0.545, "structure_is_by_analogy": true}, {"formula": "Sr6Ir", "space_group": "Pnma", "share_of_atoms": 0.292, "formation_energy_eV_per_atom": -0.158, "structure_is_from": "Alexandria"}, {"formula": "Ca5Ir2", "space_group": "C2/c", "share_of_atoms": 0.036, "formation_energy_eV_per_atom": -0.347, "structure_is_from": "Alexandria"}], "energy_above_that_mixture_meV_per_atom": 72}, "structure": {"cell": {"a": 4.501, "b": 4.659, "c": 10.048}, "sites": [["Sr", "2a", 0, 0, 0], ["Ca", "2b", 0.5, 0, 0.2907], ["Ir", "2a", 0, 0, 0.6919], ["Ir", "2b", 0.5, 0, 0.6128]], "relaxed_in": "r²SCAN", "before_relaxation": {"source": "a calculated one from the Alexandria database", "space_group": "Amm2", "cell": {"a": 4.529, "b": 4.663, "c": 10.159}, "sites": [["Sr", "2a", 0, 0, 0], ["Ca", "2b", 0.5, 0, 0.2906], ["Ir", "2a", 0, 0, 0.6924], ["Ir", "2b", 0.5, 0, 0.6121]]}}, "notes_on_the_results": {"notes": ["No lower state came from starting with parallel spins."]}, "run_times": {"relaxation_and_ground_state": ["The learned potential PET-MAD, first guess at the structure, which DFT may not use (4 atoms): 14 s on 4 vCPUs (AMD EPYC).", "Our DFT code, r²SCAN single point, 4 runs (4 atoms): from 5 s (96 k-points, spin-polarised) to 14 s (336 k-points, spin-polarised, light settings) on 4 vCPUs (AMD EPYC), summing to 41 s.", "Our DFT code, r²SCAN relaxation (4 atoms, 420 k-points, 7 steps): 26 s on 4 vCPUs (AMD EPYC).", "Our DFT code, r²SCAN relaxation (4 atoms, 2,000 k-points, 7 steps): 33 s on 16 vCPUs (Intel Xeon).", "Our DFT code, r²SCAN single point with band energies (4 atoms, 420 k-points, bands at 335 k-points): 25 s on 4 vCPUs (AMD EPYC).", "Our DFT code, r²SCAN single point with density of states (4 atoms, 1,755 k-points): 22 s on 16 vCPUs (Intel Xeon).", "Our DFT code, r²SCAN+SOC single point with density of states (4 atoms, 1,755 k-points): 54 s on 16 vCPUs (Intel Xeon).", "Together these used 36 vCPU-minutes."]}}